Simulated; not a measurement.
{"formula": "CaRu2B2", "space_group": "I4/mmm", "property": "Mössbauer parameters", "of": {"nucleus": "99Ru"}, "method": {"name": "r²SCAN", "program": "dft", "known_error": "In our tests its isomer shifts missed 11 measured ones by 0.06 mm/s on average, of a range of 1.9."}, "notes": ["The parameters are for atoms at rest. Velocities are for the γ ray of 89.4 keV. The coupling is eQVzz, for the excited level's tabulated quadrupole moment Q of +231 mb (Stone, IAEA, INDC(NDS)-0833, 2021).", "The isomer shift is against Ru metal, from the density at the nucleus by a straight line that is fitted to the measured shifts of 11 sites. Four of those are complex ions, which we calculated in salts of our own choice. We haven't compared this nucleus's calculated couplings with measured ones."], "values": {"sites": {"Ru": {"isomer_shift_mm_per_s": -0.09, "quadrupole_coupling_mm_per_s": 1.31, "Vzz_1e21_V_per_m2": 16.9, "asymmetry": 0, "Vzz_axis": "along c"}}}, "structure": {"cell": {"a": 3.98, "c": 9.786}, "sites": [["Ca", "2a", 0, 0, 0], ["Ru", "4d", 0, 0.5, 0.25], ["B", "4e", 0, 0, 0.3126]], "relaxed_in": "r²SCAN", "starting_structure": "a calculated one, made by putting other elements into a structure from the Materials Project or the Crystallography Open Database and relaxing it with the learned potential PET-OMat"}, "ground_state": {"method": "r²SCAN", "program": "dft", "energy_above_hull_meV_per_atom": 0, "magnetic_order": "none"}, "notes_on_the_results": {"notes": ["By Löwdin's projections, Ru's d orbitals hold 7.33 electrons, and dxy + dx²−y² − (dxz + dyz)/2 − dz² is −0.33, with z along the axis of Vzz. These counts move charge from anions to cations, so they compare only between sites with like neighbours, and to about 0.03 electron. A positive imbalance makes Vzz more positive, but uneven p orbitals, which aren't counted, often outweigh it."]}, "run_times": {"this_property": ["r²SCAN single point with electric field gradients, 2 runs (5 atoms): 13 s (3,087 k-points) and 18 s (5,400 k-points) on 4 vCPUs (AMD EPYC).", "r²SCAN single point (5 atoms, 1,125 k-points): 8 s on 4 vCPUs (AMD EPYC).", "Together these used 2.6 vCPU-minutes."]}}